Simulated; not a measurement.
{"formula": "Ba3MgSb2O9", "space_group": "P6_3/mmc", "property": "point defect", "of": {"defect": "La on Ba's site", "site": ["Ba", "2b", 0, 0, 0.25]}, "method": {"name": "HSE06 supercell at one k-point, with the atoms held where r²SCAN left them after a search in PBEsol, and corrected for its size", "program": "VASP 6.6.1, with our DFT code for the band gap and the permittivities, and pydefect 0.10.1 for the correction"}, "notes": ["Charges from +1 to −1 were calculated, in a supercell of 90 atoms whose images lie 10.1 Å apart. There, at one mean-value k-point, away from Γ, VASP relaxed twelve defect structures with PBEsol, and then, with r²SCAN, the best at each charge that the defect held. A relaxation stops, often at its first step in the second functional, once it is predicted to gain under 4 meV more in the first or 8 meV in the second, and that gain is counted. One that runs out of steps may have up to 50 meV left. The size correction (after Kumagai and Oba) uses a static permittivity of 16 to 20 by axis. Of two sites it is on the one that is lowest at a charge of +1, by 0.06 eV in PBEsol. Its other charges were started only there, and on another site its levels may differ.", "This La has its usual valence at a charge of +1, so at −1 the last electrons may be trapped on the host's atoms beside it. Only the nearest neighbours are listed, so longer bonds may be left out.", "The remaining notes are on the crystal's structure and ground state.", "The gap in r²SCAN is typically 20 to 30% too narrow, by our tests."], "caution": "Some of these results are doubtful; see the notes after them.", "values": {"host_band_gap_eV": 4.82, "stable_charges": null, "transition_levels": [{"charges": "+1/-1", "above_valence_band_eV": null, "below_conduction_band_eV": null}]}, "structure": {"cell": {"a": 5.859, "c": 14.459}, "sites": [["Ba", "2b", 0, 0, 0.25], ["Ba", "4f", "1/3", "2/3", 0.0891], ["Mg", "2a", 0, 0, 0], ["Sb", "4f", "1/3", "2/3", 0.6512], ["O", "6h", 0.5185, 0.037, 0.25], ["O", "12k", 0.1692, 0.3384, 0.5837]], "relaxed_in": "r²SCAN", "starting_structure": "a measured one from the Crystallography Open Database"}, "ground_state": {"method": "r²SCAN", "program": "our DFT code", "energy_above_hull_meV_per_atom": 0, "magnetic_order": "none"}, "notes_on_the_results": {"notes": ["VASP then ran HSE06 on three of the defect's structures and on the perfect cell, with the atoms held. Those are the states that were stable in r²SCAN or might become so, with any other spin that lay lowest in PBEsol but that neither of the two could hold, and the hybrid hasn't tested any other charge. The valence-band top is the perfect cell's highest level, moved by r²SCAN's step from its k-point to the true top, and the gap of 4.8 eV is HSE06's by our DFT code. These values leave out spin–orbit coupling, which hardly changes the ground state's gap.", "As the Fermi level rises through the gap, the defect's charge seems to go from +1 to −1. (+1/−1) isn't settled: at a charge of 0, the study in r²SCAN, with self-interaction taken out, traps its electron, and the hybrid binds it less than that study does, and by under 0.6 eV if at all, on a structure from that study. Whatever that state's energy, the charges +1 and −1 cross 4.22 eV above the valence-band top and 0.60 eV below the conduction-band bottom, so the donor level is at least that deep. The charge of −1 may not be stable at all, since the state at a charge of 0 may lie lower.", "Counting from the valence-band top, the study from r²SCAN's energies, in the same gap, has (+1/0) at 4.11 eV; (0/−1) unsettled at 4.45 eV. That study's energy at a charge of 0 isn't plain r²SCAN's, whose self-interaction tends to spread a carrier. The trapped electron's energy is taken from its orbital, as calculated in the same structure without that carrier. Not all of that study's levels are settled.", "At a charge of +1, it has 12 O at 2.76 to 2.87 Å, where Ba had 12 O at 2.94 Å. At a charge of −1, it has 8 O at 2.47 to 2.95 Å, where Ba had 12 O at 2.94 Å (of which 4 O are now 3.17 to 3.51 Å away), and lies 0.4 Å off the site.", "With self-interaction taken out, the study in r²SCAN traps an electron 0.70 eV from the conduction-band bottom, at a charge of 0. Methods can differ by half an eV or more on such a carrier, even on one structure.", "Where La has a partly filled d or f shell, its levels are less sure, since its structures and spins come from semilocal functionals, and a hybrid too can misplace such a shell. At a charge of −1 the extra electrons spread widely from each of the search's usual starting structures that settled in PBEsol, whose conduction band lies too low. So four distorted starting structures were relaxed again at a k-point where that band lies 0.62 eV higher. The lowest structure that kept those electrons localised was relaxed in r²SCAN at the usual k-point, and kept them there too.", "These further numbers aren't settled. A state at a charge of 0 isn't counted, since a carrier is bound less than in r²SCAN with its self-interaction taken out. If it is counted, then by HSE06's own states, at +1, 0 and −1, the metastable (+1/0) lies 0.04 eV below the conduction-band bottom.", "HSE06 often makes so wide a gap too narrow, by a few tenths of an eV or, in the widest, by over 2 eV, so levels may lie further from one edge or both than is given, and one just inside the true gap may be missed."], "on_the_method": {"known_error": "Twenty donors' levels were 0.13 eV from measured ones on average, but the eight deeper than 0.1 eV were 0.3 off and the worst 1.2."}}, "run_times": {"this_property": ["Our DFT code, HSE06 single point with band energies (30 atoms, 32 k-points, bands at 1 k-point): 1.9 min on 16 vCPUs (AMD EPYC).", "Our DFT code, r²SCAN single point with band energies (30 atoms, 50 k-points, bands at 4 k-points): 24 s on 4 vCPUs (AMD EPYC).", "Our DFT code, r²SCAN DFPT Γ-point phonons, permittivity and Born charges with their ground state (30 atoms, 32 k-points, further k-points of its own for the field's response): 2.5 min on 16 vCPUs (Intel Xeon).", "pydefect, finite-size charge corrections, 18 runs: 2 to 5 s each on 4 vCPUs, summing to 47 s.", "Its runs, timed or not, include those on the perfect crystal, and the semilocal search for the defect's structures."]}}